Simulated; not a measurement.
{"formula": "La2Hf2O5Te2", "space_group": "I4/mmm", "property": "lattice thermal conductivity", "of": {"temperature_K": 300}, "method": {"name": "the phonons' Boltzmann equation with three-phonon, four-phonon and isotope scattering, and wave-like tunnelling between branches, on forces from r²SCAN+rVV10", "program": "The DFT code, phono3py 4.13 and FourPhonon 1.3, with our own scripts for the force constants", "known_error": "In our test of r²SCAN+rVV10 near 300 K on 14 crystals of layers or chains, and none of molecules, it was typically a factor of 1.4 from the measured value, and mostly too high."}, "notes": ["The crystal is taken as perfectly ordered, and any mixing of its elements on one kind of site, as in a solid solution, would usually lower the conductivity, and greatly if their masses differ widely.", "The conductivity is a mean over directions, for the perfect lattice as it is at 0 K, whether or not that survives to this temperature.", "The force constants were fitted to the forces in 80 randomly displaced supercells, with Born charges found by perturbation theory with r²SCAN.", "Across weak bonds the value is the least sure: in three layered crystals, other random supercells moved it by 11 to 24%, and the ratio of the best direction to the worst by up to 37%.", "The strongest bonds set the cubic forces' share, which says little of a loosely held atom.", "The carriers' medians are weighted by the heat that each mode carries, and that of the free path needn't be the product of the other two. These medians follow whichever modes still carry the heat, so more scattering can raise them.", "The carriers' speed along a direction is only its part that way, and the figures that name no direction are of the mean.", "Branches are counted from the lowest at each wavevector.", "The phonons' mesh has 726 wavevectors, and a listed mode's share of the heat is that of all its equivalent wavevectors together. The modes nearest Γ also stand for the longer waves that the mesh misses, so their shares, and those of the lowest frequencies, depend on the mesh.", "Tunnelling between branches is in the conductivity, and is left out of the shares of the heat and of the medians.", "Wavevectors q are in the reciprocal axes of the conventional cell.", "The values leave out spin–orbit coupling.", "The remaining notes are on the crystal's structure and ground state.", "The gap in r²SCAN+rVV10 is typically 20 to 30% too narrow, by our tests.", "With spin–orbit coupling a gap in r²SCAN+rVV10 is usually too narrow, so it needn't be nearer the real one than the gap without."], "structure": {"cell": {"a": 4.088, "c": 26.786}, "sites": [["La", "4e", 0, 0, 0.3509], ["Hf", "4e", 0, 0, 0.0719], ["O", "2a", 0, 0, 0], ["O", "8g", 0, 0.5, 0.0897], ["Te", "4e", 0, 0, 0.1998]], "relaxed_in": "r²SCAN+rVV10", "starting_structure": "a calculated one from the Alexandria database"}, "values": {"conductivity_W_per_m_K": 7.2, "conductivity_by_axis_W_per_m_K": {"a": 9.6, "b": 9.6, "c": 2.4}, "isotopically_pure_conductivity_W_per_m_K": 7.3, "conductivity_in_100_nm_grains_W_per_m_K": 4.6, "conductivity_by_axis_within_one_100_nm_grain_W_per_m_K": {"a": 6.3, "b": 6.3, "c": 1.2}, "frequency_below_which_heat_is_carried_in_100_nm_grains_cm-1": {"50%": 73, "90%": 292}, "percent_of_heat_by_the_lowest_three_branches_in_100_nm_grains": 39, "lattice_thermal_diffusivity_mm2_per_s": 4.1, "isochoric_heat_capacity_MJ_per_m3_K": 1.75, "heat_carriers": {"median_free_path_nm": 45, "median_speed_km_per_s": 2.2, "median_lifetime_ps": 19, "percent_of_heat_capacity_that_carries_half_the_heat": 2.0}, "heat_carriers_along_the_best_direction": {"median_speed_km_per_s": 1.9, "median_lifetime_ps": 18, "percent_of_heat_capacity_that_carries_half_the_heat": 1.4}, "heat_carriers_along_the_worst_direction": {"median_speed_km_per_s": 1.8, "median_lifetime_ps": 46, "percent_of_heat_capacity_that_carries_half_the_heat": 0.12}, "frequency_below_which_heat_is_carried_cm-1": {"50%": 53, "90%": 177}, "percent_of_heat_by_frequency_cm-1": {"0 to 50": 46, "50 to 100": 30, "100 to 150": 12, "150 to 200": 2, "200 to 250": 1, "250 to 300": 2, "300 to 350": 2, "over 350": 4}, "percent_of_heat_by_branch": {"1": 21, "2": 17, "3": 15, "4": 9, "5": 10, "6": 5, "7 to 33": 23}, "modes_that_carry_the_most_heat": [{"branch": 3, "at": "q = (1/11, 0, 1/3)", "equivalent_wavevectors": 8, "frequency_cm-1": 38, "speed_km_per_s": 3.9, "lifetime_ps": 37, "percent_of_heat": 3.0}, {"branch": 1, "at": "q = (1/11, 0, 0)", "equivalent_wavevectors": 4, "frequency_cm-1": 16, "speed_km_per_s": 2.3, "lifetime_ps": 160, "percent_of_heat": 2.8}, {"branch": 3, "at": "q = (1/11, 0, 0)", "equivalent_wavevectors": 4, "frequency_cm-1": 37, "speed_km_per_s": 4.5, "lifetime_ps": 43, "percent_of_heat": 2.8}, {"branch": 2, "at": "q = (1/11, 0, 1/3)", "equivalent_wavevectors": 8, "frequency_cm-1": 26, "speed_km_per_s": 3.2, "lifetime_ps": 45, "percent_of_heat": 2.4}, {"branch": 1, "at": "q = (1/11, 0, 1/3)", "equivalent_wavevectors": 8, "frequency_cm-1": 15, "speed_km_per_s": 1.9, "lifetime_ps": 100, "percent_of_heat": 2.0}, {"branch": 2, "at": "q = (1/11, 1/11, 1/3)", "equivalent_wavevectors": 8, "frequency_cm-1": 34, "speed_km_per_s": 2.8, "lifetime_ps": 53, "percent_of_heat": 1.9}, {"branch": 2, "at": "q = (1/11, 0, 0)", "equivalent_wavevectors": 4, "frequency_cm-1": 25, "speed_km_per_s": 3.3, "lifetime_ps": 51, "percent_of_heat": 1.8}, {"branch": 2, "at": "q = (0, 0, 1/3)", "equivalent_wavevectors": 2, "frequency_cm-1": 9, "speed_km_per_s": 2.0, "lifetime_ps": 560, "percent_of_heat": 1.6}], "heat_capacity_weighted_anharmonic_linewidth_percent_of_frequency": 1.6, "cubic_forces_at_classical_thermal_displacements_percent_of_harmonic": 16, "four_phonon_percent_of_heat_carrying_phonons_scattering": 6, "tunnelling_percent_of_conductivity": 3}, "ground_state": {"method": "r²SCAN+rVV10", "program": "dft", "energy_above_hull_meV_per_atom": 104, "magnetic_order": "none"}, "notes_on_the_results": {"notes": ["The conductivity would be 7% higher without four-phonon scattering, and 3% lower in the relaxation-time approximation.", "Our own correction for the longest sound waves, which phono3py's mesh samples poorly, gives 9% of the conductivity.", "The grains' walls are taken to scatter every phonon. The conductivity in grains includes 0.20 W/(m K) of tunnelling, which was calculated again with the walls' scattering added to the modes' widths. The values by axis within one grain include tunnelling.", "By the fitted force constants, the lowest optical mode at Γ is 35 cm⁻¹, moving the atoms mostly perpendicular to c, with 36% of its kinetic energy on Hf, 32% on La and 25% on Te; and the lowest mode of the waves that double the cell, at the zone-boundary point q = (0, 0, 1), is 22 cm⁻¹, moving the atoms mostly along c, with 42% of its kinetic energy on Hf, 31% on La and 17% on Te. Under 40 cm⁻¹ the fit can be off by tens of cm⁻¹, and can hide a weak instability. A mode can be low because its atoms are heavy, so these shares needn't show which atom is held most loosely.", "A separate calculation of its harmonic spectrum, by frozen waves, found no imaginary mode at its own wavevectors."]}, "run_times": {"this_property": ["Drawing of randomly displaced supercells: 1 s on 4 vCPUs (AMD EPYC).", "r²SCAN+rVV10 single point, 84 runs: from 5 s (33 atoms, 12 k-points) to 89 s (55 atoms, 8 k-points) on 16 vCPUs, summing to 26 min.", "r²SCAN DFPT permittivity and Born charges with their ground state (11 atoms, 81 k-points, further k-points of its own for the field's response): 53 s on 16 vCPUs (Intel Xeon).", "phono3py and FourPhonon, phonon Boltzmann transport with three-phonon scattering and randomly sampled four-phonon processes, after a fit of force constants to given forces (11 atoms, 726 three-phonon q-points): 3.3 min on 16 vCPUs (Intel Xeon).", "Together these used 8.1 vCPU-hours."]}}